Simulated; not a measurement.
{"property": "formation energy and charge levels of a defect in a 2D semiconductor or insulator", "host": "monolayer HfS₂ (1T)", "formula": "HfS2", "defect": "a vacancy on a site of S beside a vacancy on a site of S in the same plane of atoms", "symbol": "v_S–v_S", "series": ["Atoms on a site of S, beside a vacancy on a site of S in the same plane of atoms, in monolayer HfS₂, with what is put in changing", "Monolayers with a vacancy on the site of an anion beside a vacancy on the site of an anion in the same plane of atoms, with the host changing"], "method": "Plane-wave PAW DFT in our DFT code, on a free-standing monolayer that repeats only in its plane, with no symmetry and no vibrations. r²SCAN+rVV10 made 70 rough relaxations in a cell of 36 sites at one k-point, from different sites, remade bonds, random moves and net spins, and from the lowest neutral shapes among 120 relaxations in the learned potential PET-MAD and in another. r²SCAN+rVV10 relaxed the lowest few at each charge in the main cell of 108 sites at Γ, and HSE06, which has no dispersion here, relaxed the lowest few of those, and each charge's shape at the next. r²SCAN+rVV10 also tried HSE06's lowest. rev-vdW-DF2 relaxed only r²SCAN+rVV10's lowest, or failing that HSE06's. Each of these three functionals has its own lattice, which is held. Forces were brought under 0.025 eV/Å. The charges from −2 to +2 were tried. The screened hybrid is a single point on HSE06's structure. It is r²SCAN with a share of exact exchange that follows the sheet's calculated screening, from 10% at short range to 100% at long range. Spin–orbit coupling is only in the values that name it, which are single points with any moment along the normal. Each listed charge's lowest state in the main cell was tested by our DFT code's search for lower electronic states. A charged cell is corrected to a lone defect by our own form of the dielectric-slab correction (after Komsa and others, Phys. Rev. X 4, 031044), with r²SCAN+rVV10's static polarisabilities and the far atoms' potentials.", "lab_check_and_known_error": "This kind missed its lab check for levels, sites and ionisation energies, and passed it for the type of doping. The levels were measured by tunnelling in Mo and W dichalcogenides on substrates, while these sheets are free, and are themselves uncertain by 0.1 to 0.35 eV. With spin–orbit shifts added, HSE06's one-electron levels missed 21 measured depths by 0.30 eV on average (14% of the gap, against a mark of 10%), mostly by being shallower, and ordered 87% of clearly different pairs rightly. Its charge transition levels missed 12 by 0.29 eV (15%), the screened hybrid's by 0.27 (14%), and both ordered only 55% rightly. HSE06 had the measured type of doping in 24 of 26 cases, and the site, shape or spin in 10 of 14, some of them measured on thicker crystals, and two hosts' ionisation energies missed by 3% on average. Before doubtful measurements were set aside those were 25 of 29, 10 of 15 and, for three hosts, 6%. No formation energy was checked against a measurement. In r²SCAN+rVV10, and mostly in Mo and W dichalcogenides, a cell about twice as large moved formation energies and levels by 0.02 eV on average (under 1% of the mean energy or gap), though a shallow carrier's can move by 0.2. In that functional VASP repeated 49 formation energies to 0.02 eV on average (0.7% of their mean size), and 99 levels to under 0.01 eV (0.3% of the gap). In 59 cases from across this kind, a search with three times the starts found an HSE06 state that was over 0.1 eV lower (4% of a typical gap) at 10 of 195 charges, by up to 0.85 eV, though at none in a Mo or W dichalcogenide.", "definitions": "A defect counts as named while its guests stay near their sites and no other atom leaves its own by most of a bond. Other defects of the same atoms, such as swaps, weren't searched in full. Charge transition levels are thermodynamic, between the lowest shapes and spins found at each charge, and include the weakly screened energy of charging a sheet in vacuum. Of the band gaps, only the screened hybrid's and G₀W₀'s have that energy too, so a level just beyond another method's edge (a negative depth) can be inside a free sheet's gap. The screened hybrid's depths can be a few tenths of an eV too large, as its gap is mostly wider than G₀W₀'s and lacks spin–orbit coupling. A substrate or a dielectric would narrow the gap, and make donors and acceptors shallower. A carrier spreads over the cell if its mean weight on the outer half of the atoms is over 60% of that on all. A charge that is only such a carrier isn't counted, and a method that doesn't hold a charge has no value for its levels. A defect that is positive at mid-gap acts as a donor, and one that is negative as an acceptor, while a neutral one may still be a deep trap. There two charges are given where a level lies within 0.1 eV, and a neutral defect's spread carrier counts as given up. The screening length is 2π times the in-plane polarisability. One-electron levels are Kohn–Sham eigenvalues above that method's valence band, aligned by the far atoms with no charge correction. They're among the ten bands on either side of the last filled one, less those that spread over the cell. Without spin or spin–orbit coupling each holds two electrons. HSE06's solid reservoirs have r²SCAN+rVV10's cells, which are scaled to its own minimum unless they hold layers, chains or molecules. In a limit that is rich in one of the host's elements, the monolayer sets the other's, and no further compound is considered. A method in which the monolayer is unstable against its elements has no such limits. Heights count from the bent sheet, and nearest atoms are in Å from the defect's middle, with z along the normal. Moments are Hirshfeld's. A small v is a vacancy.", "notes": ["v_S–v_S(+2) is counted, in r²SCAN+rVV10 and the runs that start from it, with a net spin of 2 μB and another shape. There: One S lies 1.45 Å inwards and 0.38 Å sideways from a site of S, with 3 Hf at 2.38 and 2.58 (×2) Å. A site of S is empty, and around it Hf–Hf is 3.95, 4.23 and 4.55 Å, against 3.63 Å in the perfect sheet. A site of S is empty, and around it Hf–Hf is 3.95, 4.23 and 4.55 Å, against 3.63 Å in the perfect sheet. The sheet bends by 0.5 Å across the cell.", "v_S–v_S(+2) has another spin within 0.05 eV in HSE06, so its spin is undecided.", "v_S–v_S(+1) is counted, in r²SCAN+rVV10 and the runs that start from it, with another shape. There: One S lies 1.52 Å inwards and 0.40 Å sideways from a site of S, with 3 Hf at 2.39 and 2.58 (×2) Å. A site of S is empty, and around it Hf–Hf is 3.94, 4.23 and 4.54 Å, against 3.63 Å in the perfect sheet. A site of S is empty, and around it Hf–Hf is 3.94, 4.23 and 4.54 Å, against 3.63 Å in the perfect sheet. The sheet bends by 0.4 Å across the cell.", "v_S–v_S(+1) has another spin within 0.05 eV in HSE06, so its spin is undecided.", "v_S–v_S(0) is counted, in r²SCAN+rVV10 and the runs that start from it, with a net spin of 0 μB.", "v_S–v_S(0) has another spin within 0.05 eV in HSE06, so its spin is undecided.", "At the charge -1, r²SCAN+rVV10 didn't hold a further electron at the defect.", "At the charge -2, r²SCAN+rVV10 didn't hold a further electron at the defect.", "The charge +3 wasn't tried, and may be stable too."], "host_values": {"lattice_constants_Å": {"HSE06": [3.649], "r²SCAN+rVV10": [3.633], "rev-vdW-DF2": [3.629]}, "bonds_in_HSE06_Å": {"Hf–S": [2.55]}, "band_gap_eV": {"HSE06": 2.18, "screened hybrid": 3.05, "r²SCAN+rVV10": 1.63, "rev-vdW-DF2": 1.22, "r²SCAN+rVV10 with spin–orbit coupling": 1.56, "G₀W₀ from r²SCAN, on HSE06's structure": 3.04}, "valence_band_from_the_vacuum_eV": {"HSE06": -7.06, "screened hybrid": -7.5, "r²SCAN+rVV10": -6.71, "rev-vdW-DF2": -6.52, "r²SCAN+rVV10 with spin–orbit coupling": -6.64}, "static_screening_length_in_r²SCAN+rVV10_Å": 101.8, "carriers_trapped_by_the_perfect_sheet": {"about": "In the same cells and methods, the sheet with no defect was searched for a pair of holes or of electrons that traps itself, from joined atoms and broken bonds, and in HSE06 for a single carrier, from a few distortions. A positive depth means that they are lower trapped than in the band, and a negative one that the state is metastable. No barrier to trapping was calculated, and none of this was checked against a measurement.", "states": [{"carriers": "two holes", "structure_in_HSE06": "Of the host's atoms, these have drawn together: S–S from 3.65 to 2.09 Å. Of the host's atoms, these have drawn apart: Hf–S from 2.55 to 3.66 Å (×2). The sheet bends by 0.2 Å across the cell.", "transition": "(+2/0)", "above_the_valence_band_eV": {"HSE06": -0.27, "screened hybrid": 0.06, "r²SCAN+rVV10": -0.7}}]}, "formation_energy_eV_per_formula_unit": {"HSE06": -5.32, "r²SCAN+rVV10": -5.21, "rev-vdW-DF2": -4.72}}, "formation_energy_when_neutral_eV": {"caution": "Some of these results are doubtful; see the notes after them.", "from α-S": {"HSE06": 8.27, "r²SCAN+rVV10": 8.04, "rev-vdW-DF2": 6.82}, "Hf-rich": {"HSE06": 2.95, "r²SCAN+rVV10": 2.83, "rev-vdW-DF2": 2.1}, "S-rich": {"HSE06": 8.27, "r²SCAN+rVV10": 8.04, "rev-vdW-DF2": 6.82}, "notes_on_the_results": {"caution": ["A carrier spreads over the cell, so this value depends on the cell's size. In r²SCAN+rVV10 it moves by +0.38 eV from Γ to the zone's boundary. At the charge 0, r²SCAN+rVV10 has another shape or spin than HSE06, and rev-vdW-DF2 starts from that."]}}, "energy_to_part_it_into_its_two_neutral_defects_eV": {"HSE06": -0.21, "r²SCAN+rVV10": -0.23, "rev-vdW-DF2": -0.23}, "charge_with_the_Fermi_level_at_mid_gap": {"HSE06": "+2", "screened hybrid": "+2", "r²SCAN+rVV10": "+2", "rev-vdW-DF2": "+2 or +1"}, "charges_stable_within_the_gap": {"HSE06": [2, 1, 0], "screened hybrid": [2, 1, 0]}, "charge_transition_levels": [{"transition": "(+2/+1)", "caution": "Some of these results are doubtful; see the notes after them.", "from_the_vacuum_eV": {"HSE06": -5.48, "screened hybrid": -5.45, "r²SCAN+rVV10": -5.68, "rev-vdW-DF2": -5.88, "r²SCAN+rVV10 with spin–orbit coupling": -5.67}, "above_the_valence_band_eV": {"HSE06": 1.58, "screened hybrid": 2.05, "r²SCAN+rVV10": 1.03, "rev-vdW-DF2": 0.63, "r²SCAN+rVV10 with spin–orbit coupling": 0.97}, "below_the_conduction_band_eV": {"HSE06": 0.6, "screened hybrid": 1.01, "r²SCAN+rVV10": 0.59, "rev-vdW-DF2": 0.59, "r²SCAN+rVV10 with spin–orbit coupling": 0.59}, "notes_on_the_results": {"caution": ["A carrier spreads over the cell, so this is a shallow, band-like level whose depth is mostly set by the cell's size, above all in the screened hybrid. In r²SCAN+rVV10 it moves by +0.05 eV from Γ to the zone's boundary. At the charge +2, r²SCAN+rVV10 has another shape or spin than HSE06, and rev-vdW-DF2 starts from that. At the charge +1, r²SCAN+rVV10 has another shape or spin than HSE06, and rev-vdW-DF2 starts from that."]}}, {"transition": "(+1/0)", "caution": "Some of these results are doubtful; see the notes after them.", "from_the_vacuum_eV": {"HSE06": -5.14, "screened hybrid": -5.06, "r²SCAN+rVV10": -5.33, "rev-vdW-DF2": -5.53, "r²SCAN+rVV10 with spin–orbit coupling": -5.32}, "above_the_valence_band_eV": {"HSE06": 1.92, "screened hybrid": 2.43, "r²SCAN+rVV10": 1.38, "rev-vdW-DF2": 0.98, "r²SCAN+rVV10 with spin–orbit coupling": 1.32}, "below_the_conduction_band_eV": {"HSE06": 0.27, "screened hybrid": 0.62, "r²SCAN+rVV10": 0.24, "rev-vdW-DF2": 0.24, "r²SCAN+rVV10 with spin–orbit coupling": 0.24}, "notes_on_the_results": {"caution": ["A carrier spreads over the cell, so this is a shallow, band-like level whose depth is mostly set by the cell's size, above all in the screened hybrid. In r²SCAN+rVV10 it moves by +0.06 eV from Γ to the zone's boundary. At the charge +1, r²SCAN+rVV10 has another shape or spin than HSE06, and rev-vdW-DF2 starts from that. At the charge 0, r²SCAN+rVV10 has another shape or spin than HSE06, and rev-vdW-DF2 starts from that."]}}], "agreement_of_the_methods": "HSE06, r²SCAN+rVV10 and rev-vdW-DF2 agree on the sign of the formation energy from the elements, and span 1.45 eV, or 18% of the largest. HSE06, screened hybrid, r²SCAN+rVV10 and rev-vdW-DF2 agree on its charge at mid-gap, though a level lies close to there. From the vacuum, the 4 functionals' (+2/+1) levels span 0.43 eV, or 20% of HSE06's gap. From the vacuum, the 4 functionals' (+1/0) levels span 0.47 eV, or 22% of HSE06's gap.", "states": [{"charge": 2, "method": "HSE06", "net_spin_μB": 0, "structure": "A site of S is empty, and around it Hf–Hf is 4.17 and 4.25 (×2) Å, against 3.65 Å in the perfect sheet. A site of S is empty, and around it Hf–Hf is 3.41, 3.61 and 3.63 Å, against 3.65 Å in the perfect sheet. The two sites are 3.65 Å apart, in one plane of atoms. The sheet bends by 0.3 Å across the cell.", "one_electron_levels_in_the_gap_eV": {"HSE06": ["1.43: filled, 70% on Hf, 30% on S"], "r²SCAN+rVV10 with spin–orbit coupling": []}, "charge_correction_eV": 1.88, "nearest_atoms": ["Hf 0.86 2.62 -0.33", "Hf -2.77 2.71 -0.37", "Hf -1.23 -0.30 -0.77", "Hf 3.01 -0.38 -0.44", "Hf 0.91 -3.98 -0.53", "S -2.52 -1.36 1.04", "S 0.85 4.59 1.25", "S 2.61 1.48 1.18", "S -0.80 -4.64 1.16", "S -4.42 1.60 1.21", "S 4.45 -1.53 1.23", "S 2.61 -4.68 1.18", "S -2.70 4.63 1.24", "S 2.71 -2.60 -1.59", "S 0.97 0.43 -1.66", "S -0.86 -2.63 -1.71", "S -0.91 3.78 -1.70"], "next_states_found": [{"higher_by_eV": {"HSE06": 0.05}, "net_spin_μB": 2, "structure": "One S lies 1.47 Å inwards and 0.38 Å sideways from a site of S, with 3 Hf at 2.40 and 2.59 (×2) Å. A site of S is empty, and around it Hf–Hf is 3.96, 4.27 and 4.57 Å, against 3.65 Å in the perfect sheet. A site of S is empty, and around it Hf–Hf is 3.96, 4.27 and 4.57 Å, against 3.65 Å in the perfect sheet. The sheet bends by 0.5 Å across the cell."}]}, {"charge": 1, "method": "HSE06", "net_spin_μB": 1, "structure": "A site of S is empty, and around it Hf–Hf is 4.18, 4.25 and 4.27 Å, against 3.65 Å in the perfect sheet. A site of S is empty, and around it Hf–Hf is 3.41, 3.61 and 3.63 Å, against 3.65 Å in the perfect sheet. The two sites are 3.65 Å apart, in one plane of atoms. The sheet bends by 0.3 Å across the cell.", "electrons_spread_over_the_cell": 1, "one_electron_levels_in_the_gap_eV": {"HSE06": ["1.38: up, filled, 70% on Hf, 30% on S", "1.39: down, filled, 70% on Hf, 30% on S"], "r²SCAN+rVV10 with spin–orbit coupling": []}, "charge_correction_eV": 0.51, "nearest_atoms": ["Hf 0.86 2.62 -0.30", "Hf -2.77 2.72 -0.34", "Hf -1.23 -0.30 -0.72", "Hf 3.01 -0.38 -0.43", "Hf 0.91 -3.99 -0.50", "S -2.53 -1.37 1.07", "S 0.85 4.59 1.27", "S 2.62 1.48 1.19", "S -0.80 -4.65 1.18", "S -4.43 1.60 1.22", "S 4.45 -1.53 1.24", "S -2.71 4.64 1.26", "S 2.62 -4.68 1.19", "S 2.71 -2.60 -1.58", "S 0.97 0.43 -1.64", "S -0.86 -2.62 -1.67", "S -0.91 3.78 -1.68"], "next_states_found": [{"higher_by_eV": {"HSE06": 0.02}, "net_spin_μB": 1, "structure": "One S lies 1.54 Å inwards and 0.39 Å sideways from a site of S, with 3 Hf at 2.40 and 2.59 (×2) Å. A site of S is empty, and around it Hf–Hf is 3.96, 4.27 and 4.56 Å, against 3.65 Å in the perfect sheet. A site of S is empty, and around it Hf–Hf is 3.96, 4.27 and 4.56 Å, against 3.65 Å in the perfect sheet. The sheet bends by 0.4 Å across the cell."}, {"higher_by_eV": {"HSE06": 0.02}, "net_spin_μB": 3, "structure": "One S lies 1.57 Å inwards and 0.39 Å sideways from a site of S, with 3 Hf at 2.40 and 2.59 (×2) Å. A site of S is empty, and around it Hf–Hf is 3.97, 4.27 and 4.55 Å, against 3.65 Å in the perfect sheet. A site of S is empty, and around it Hf–Hf is 3.97, 4.27 and 4.55 Å, against 3.65 Å in the perfect sheet. The sheet bends by 0.4 Å across the cell."}]}, {"charge": 0, "method": "HSE06", "net_spin_μB": 2, "structure": "One S lies 1.60 Å inwards and 0.39 Å sideways from a site of S, with 3 Hf at 2.40 and 2.59 (×2) Å. A site of S is empty, and around it Hf–Hf is 3.97, 4.27 and 4.55 Å, against 3.65 Å in the perfect sheet. A site of S is empty, and around it Hf–Hf is 3.97, 4.27 and 4.55 Å, against 3.65 Å in the perfect sheet. The sheet bends by 0.4 Å across the cell.", "largest_moments_μB": ["Hf 0.08", "Hf 0.08", "Hf 0.07", "Hf 0.07", "Hf 0.07", "Hf 0.07", "Hf 0.06"], "Bader_charges_e": ["S -1.25"], "electrons_spread_over_the_cell": 4, "one_electron_levels_in_the_gap_eV": {"HSE06": [], "r²SCAN+rVV10 with spin–orbit coupling": []}, "nearest_atoms": ["S 0.20 0.12 0.09", "Hf -1.73 -1.00 -0.81", "Hf 2.69 -0.59 0.19", "Hf 0.83 2.63 0.19", "Hf 0.53 -4.23 -0.37", "Hf -3.40 2.57 -0.37", "S 2.55 1.47 1.65", "S 2.26 -2.61 -1.23", "S -1.13 3.26 -1.23", "S -3.16 4.39 1.32", "S 2.22 -4.94 1.32", "S -3.01 -1.74 1.05", "S -4.86 1.35 1.19", "S -1.26 -4.88 1.19", "S 0.56 4.56 1.60", "S 4.23 -1.80 1.60", "S 4.24 0.40 -1.32", "S 2.47 3.48 -1.32", "S -1.26 -3.08 -1.86", "S -3.30 0.45 -1.86"], "next_states_found": [{"higher_by_eV": {"HSE06": 0.01}, "net_spin_μB": 0, "structure": "One S lies 1.61 Å inwards and 0.40 Å sideways from a site of S, with 3 Hf at 2.40 and 2.60 (×2) Å. A site of S is empty, and around it Hf–Hf is 3.95, 4.28 and 4.56 Å, against 3.65 Å in the perfect sheet. A site of S is empty, and around it Hf–Hf is 3.95, 4.28 and 4.56 Å, against 3.65 Å in the perfect sheet. The sheet bends by 0.4 Å across the cell."}, {"higher_by_eV": {"HSE06": 0.02}, "net_spin_μB": 4, "structure": "One S lies 1.50 Å inwards and 0.38 Å sideways from a site of S, with 3 Hf at 2.40 and 2.58 (×2) Å. A site of S is empty, and around it Hf–Hf is 3.98, 4.28 and 4.56 Å, against 3.65 Å in the perfect sheet. A site of S is empty, and around it Hf–Hf is 3.97, 4.28 and 4.56 Å, against 3.65 Å in the perfect sheet. The sheet bends by 0.4 Å across the cell."}]}], "lowest_neutral_shapes_of_the_search": [{"method": "r²SCAN+rVV10, roughly, in the small cell", "above_the_lowest_eV": 0.0, "net_spin_μB": 0, "structure": "A site of S is empty, and around it Hf–Hf is 3.95, 4.32 and 4.40 Å, against 3.63 Å in the perfect sheet. A site of S is empty, and around it Hf–Hf is 3.98, 4.30 and 4.43 Å, against 3.63 Å in the perfect sheet. The two sites are 3.63 Å apart, in one plane of atoms. The sheet bends by 0.2 Å across the cell."}, {"method": "r²SCAN+rVV10, roughly, in the small cell", "above_the_lowest_eV": 0.22, "net_spin_μB": 2, "structure": "A site of S is empty, and around it Hf–Hf is 4.17, 4.21 and 4.24 Å, against 3.63 Å in the perfect sheet. A site of S is empty, and around it Hf–Hf is 3.43, 3.66 and 3.73 Å, against 3.63 Å in the perfect sheet. The two sites are 3.63 Å apart, in one plane of atoms."}, {"method": "r²SCAN+rVV10, roughly, in the small cell", "above_the_lowest_eV": 0.55, "net_spin_μB": 0, "structure": "A site of S is empty, and around it Hf–Hf is 3.61, 3.64 and 3.67 Å, against 3.63 Å in the perfect sheet. A site of S is empty, and around it Hf–Hf is 3.63 and 3.67 (×2) Å, against 3.63 Å in the perfect sheet. The two sites are 3.63 Å apart, in one plane of atoms."}], "run_times": ["r²SCAN+rVV10 single point in our DFT code (36 atoms): 14 s on 4 vCPUs (AMD EPYC).", "r²SCAN+rVV10 rough relaxations of the search, up to eight in turn, in our DFT code, 17 runs (34 atoms): 41 to 981 s each on 4 vCPUs (AMD EPYC, Intel Xeon).", "relaxations with a learned potential, and not DFT (34 atoms): 5 s on one shared H100.", "relaxations with the learned potential PET-MAD, and not DFT (34 atoms): 73 s on 16 vCPUs (AMD EPYC).", "r²SCAN+rVV10 single point in our DFT code, 5 runs (106 to 108 atoms): 43 to 180 s each on 16 vCPUs (AMD EPYC, Intel Xeon).", "r²SCAN+rVV10 relaxation in our DFT code, 14 runs (106 atoms): 77 to 360 s each on 16 vCPUs (AMD EPYC, Intel Xeon).", "HSE06 single point in our DFT code (108 atoms): 17 s on one H200.", "HSE06 relaxation in our DFT code, 6 runs (106 atoms): 12 to 39 s each on one H200.", "HSE06 relaxation in our DFT code, 7 runs (106 atoms): 201 to 731 s each on 16 vCPUs (AMD EPYC).", "HSE06 search for a lower electronic state in our DFT code, 3 runs (106 atoms): 39 to 54 s each on one H200.", "HSE06 search for a lower electronic state in our DFT code, 2 runs (106 atoms): 1,000 to 1,960 s each on 16 vCPUs (AMD EPYC).", "r²SCAN+rVV10 search for a lower electronic state in our DFT code, 3 runs (106 atoms): 315 to 761 s each on 16 vCPUs (AMD EPYC).", "screened hybrid single point in our DFT code (108 atoms): 38 s on one H200.", "screened hybrid single point with a search for a lower electronic state in our DFT code, 3 runs (106 atoms): 49 to 143 s each on one H200.", "rev-vdW-DF2 single point in our DFT code (108 atoms): 30 s on 16 vCPUs (AMD EPYC).", "rev-vdW-DF2 relaxation with a search for a lower electronic state in our DFT code, 3 runs (106 atoms): 66 to 286 s each on 16 vCPUs (AMD EPYC, Intel Xeon).", "r²SCAN+rVV10 spin–orbit single point in our DFT code (108 atoms): 22 s on one H100.", "r²SCAN+rVV10 spin–orbit single point with a search for a lower electronic state in our DFT code, 3 runs (106 atoms): 22 to 38 s each on one H200.", "HSE06 search for a lower electronic state in our DFT code, in which at least one calculation stopped for want of memory (106 atoms): 4,009 s on 16 vCPUs (AMD EPYC).", "HSE06 search for a lower electronic state in our DFT code (106 atoms): 2,643 s on 60 vCPUs (Intel Xeon)."]}